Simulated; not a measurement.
{"formula": "RuCuZnGa", "space_group": "Pmmm", "property": "Bader charges", "method": {"name": "r²SCAN, with Bader's analysis of the density", "program": "our DFT code", "known_error": "In our tests on over 100 crystals, our DFT code's and VASP's mean charges of an element differed by 0.01 e in the median, and by about 0.3 e at most, in perchlorates, where our DFT code's match a calculation with all the electrons."}, "notes": ["A Bader charge is not an oxidation state: in a salt it's usually smaller, and in an alloy it also counts how the atoms share the space.", "Our own script averages the atoms' charges, and gives any maximum of the density on a bond between two like atoms of a non-metal or metalloid to those atoms.", "Electrons between the atoms, as in an electride, count as an atom's unless the density has a maximum there."], "structure": {"cell": {"a": 3.142, "b": 4.023, "c": 4.141}, "sites": [["Ru", "1a", 0, 0, 0], ["Cu", "1g", 0, 0.5, 0.5], ["Zn", "1d", 0.5, 0, 0.5], ["Ga", "1f", 0.5, 0.5, 0]], "relaxed_in": "r²SCAN", "starting_structure": "a calculated one from the Alexandria database"}, "values": {"mean_charges_e": {"Ru": -0.59, "Cu": -0.09, "Zn": 0.31, "Ga": 0.37}, "mean_basin_volumes_Å3": {"Ru": 16.7, "Cu": 12.3, "Zn": 11.2, "Ga": 12.1}}, "ground_state": {"method": "r²SCAN", "program": "our DFT code", "energy_above_hull_meV_per_atom": 19, "magnetic_order": "none"}, "run_times": {"this_property": ["Our DFT code, r²SCAN single point with Bader charges (4 atoms, 3,960 k-points): 38 s on 4 vCPUs (AMD EPYC)."]}}